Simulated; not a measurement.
{"formula": "Pt5Ge", "space_group": "C2/m", "property": "orbital make-up of the electronic states", "method": {"name": "r²SCAN, with Löwdin's projections of the states", "program": "our DFT code", "known_error": "In our tests on 61 crystals, our DFT code and VASP agreed within 0.05 eV on a centre and 1 point on a share nine times in ten, but another choice of orbitals often changes a share by 10 to 60% of itself, and typically moves a centre by 0.1 eV, or by 0.3 for an early metal's d and 0.7 for a metal's p."}, "notes": ["Our DFT code projects the states on free atoms' orbitals, made orthogonal by Löwdin's method, and our own script averages over energy, so counts and shares are approximate.", "A shell's centre is the mean energy of the middle 80% of its filled states, over all its element's atoms, and its marks are the means around their 10% and 90% points. Its count includes its share of the bonds, so a formally empty shell has one too.", "Energies are from the Fermi level, and states are counted down to −12 eV, or −17 for Ge 4s and Ge 4p. A shell may have gaps between its marks, so its centre is a mean and needn't be a level. Weight in a distant band can pull a mark far out, and the centre too.", "Densities of states are of both spins, and are converged to about 5%, except beside narrow peaks and in dips. Those at the Fermi level are averaged over about 0.1 eV, so beside a steep edge they take in its tail.", "The rest of the states lies in shells that aren't named, such as most elements' outer s, or in no orbital, as between the atoms. Most metals' empty p shells aren't projected on, so their neighbours' counts and shares take in part of that weight.", "These states are calculated without spin–orbit coupling, which would split Pt 5d."], "values": {"filled_shells": {"Pt 5d": {"electrons_per_atom": 9.0, "centre_eV": -3.31, "lower_mark_eV": -6.0, "upper_mark_eV": -0.8}, "Ge 4s": {"electrons_per_atom": 1.4, "centre_eV": -10.08, "lower_mark_eV": -11.5, "upper_mark_eV": -3.2}, "Ge 4p": {"electrons_per_atom": 2.7, "centre_eV": -5.37, "lower_mark_eV": -7.7, "upper_mark_eV": -1.8}}, "states_at_the_fermi_level_per_eV_per_atom": 0.67, "mean_states_per_eV_per_atom_in_ranges_from_the_fermi_level": {"−1.5 to 0 eV": 1.09, "−0.3 to 0 eV": 0.95, "0 to 0.3 eV": 0.53, "0 to 1.5 eV": 0.41}, "shares_at_the_fermi_level_percent": {"Pt 5d": 89, "Ge 4p": 4, "Ge 4s": 2, "the rest": 6}, "states_at_the_fermi_level_per_eV_per_atom_of_its_element": {"Pt 5d": 0.71, "Ge 4s": 0.064, "Ge 4p": 0.16}}, "structure": {"cell": {"a": 5.582, "b": 7.629, "c": 8.688, "beta": 96.25}, "sites": [["Pt", "4g", 0, 0.1858, 0], ["Pt", "4i", 0.2554, 0, 0.5081], ["Pt", "4i", 0.3475, 0, 0.8542], ["Pt", "8j", 0.0313, 0.2409, 0.6743], ["Ge", "4i", 0.2259, 0, 0.2059]], "relaxed_in": "r²SCAN", "starting_structure": "a calculated one, made by putting other elements into a structure from the Materials Project or the Crystallography Open Database and relaxing it with the learned potential PET-OMat"}, "ground_state": {"method": "r²SCAN", "program": "our DFT code", "energy_above_hull_meV_per_atom": 16, "magnetic_order": "none"}, "notes_on_the_results": {"notes": ["Within 1.5 eV of the Fermi level the density of states, per eV and atom and averaged over about 0.1 eV, is highest (1.25) at −1.10 eV. Within 1.5 eV of the Fermi level it is lowest (0.31) at +1.45 eV."]}, "run_times": {"this_property": ["Our DFT code, r²SCAN single point with density of states (12 atoms, 256 k-points, 1,800-point k-mesh for the density of states): 58 s on 16 vCPUs (AMD EPYC)."]}}